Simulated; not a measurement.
{"formula": "SnSbBS4", "space_group": "P2_1", "property": "Pockels effect", "method": {"name": "r²SCAN perturbation theory for χ⁽²⁾, the Raman tensors and the Born charges, and r²SCAN+rVV10 finite displacements for the vibrations at Γ, in a clamped cell at 0 K and at low optical frequency", "program": "The DFT code, with our own scripts for combining those by Veithen, Gonze and Ghosez's formula", "known_error": "In our tests on ten bulk crystals with gaps over 1.5 eV in r²SCAN, a main entry was typically 16% from the measured one and 0.6 to 1.3 times it, but three or four times off against films of AlN and GaN, and other entries were rougher."}, "notes": ["r is in Voigt's notation, with x along a, y along b and z normal to both. Symmetry gives the entries that aren't listed, and all change sign in the inverted crystal.", "Each largest value is over all polarisations of the light and directions of the field. The field's sense, which isn't given, is the one that makes r positive, and its parts' signs follow that.", "A field E changes the refractive index n by −n³rE/2.", "The electrons' and the ions' parts are given for the six largest entries only.", "Where a cation has a lone pair, as Pb, Bi and Sn can, r²SCAN can greatly overstate the polar distortion, as it did in PbTiO₃ and Sn₂P₂S₆.", "The values leave out spin–orbit coupling.", "The remaining notes are on the crystal's structure and ground state.", "The gap in r²SCAN+rVV10 is typically 20 to 30% too narrow, by our tests."], "values": {"largest_r_pm_per_V": 11.2, "largest_n3r_pm_per_V": 180, "largest_n3r_over_the_permittivity_along_the_field_pm_per_V": 6.12, "of_the_largest_r": {"light_polarised": "at θ = 78° from z and φ = 180° from x", "field": "along b", "electrons_part_pm_per_V": 0.5, "ions_part_pm_per_V": 10.7, "clamped_permittivity_along_the_field": 50.2, "vibrations_that_give_most": [{"frequency_cm-1": 44, "part_pm_per_V": 5.75, "kinetic_energy": "39% on Sn, 39% on Sb and 21% on S"}, {"frequency_cm-1": 66, "part_pm_per_V": 4.66, "kinetic_energy": "72% on Sn, 17% on Sb and 11% on S"}, {"frequency_cm-1": 54, "part_pm_per_V": -2.46, "kinetic_energy": "53% on Sb, 25% on S and 21% on Sn"}]}, "of_the_largest_n3r_over_the_permittivity": {"light_polarised": "at θ = 82° from z and φ = 136° from x", "field": "at θ = 75° from z and φ = 163° from x", "refractive_index": 2.721, "r_pm_per_V": 3.97, "electrons_part_pm_per_V": 0.42, "ions_part_pm_per_V": 3.55, "clamped_permittivity_along_the_field": 13.0, "vibrations_that_give_most": [{"frequency_cm-1": 44, "part_pm_per_V": 1.27, "kinetic_energy": "39% on Sn, 39% on Sb and 21% on S"}, {"frequency_cm-1": 73, "part_pm_per_V": 1.01, "kinetic_energy": "49% on S, 37% on Sn and 13% on Sb"}]}, "r_pm_per_V": {"r12": -10.7, "r22": -2.93, "r52": 2.44, "r61": -1.92, "r43": -0.69, "r63": 0.53, "r41": 0.26, "r32": -0.14}, "electrons_parts_pm_per_V": {"r12": -0.59, "r22": -0.08, "r52": -0.12, "r61": -0.41, "r43": 0.12, "r63": -0.09}, "ions_parts_pm_per_V": {"r12": -10.1, "r22": -2.86, "r52": 2.56, "r61": -1.5, "r43": -0.81, "r63": 0.61}, "refractive_indices_for_light_polarised": {"along c": 2.453, "at θ = 73° from z and φ = 0° from x": 2.539, "along b": 3.016}}, "structure": {"cell": {"a": 5.976, "b": 6.22, "c": 9.264, "beta": 108.03}, "sites": [["Sn", "2a", 0.2311, 0, 0.4376], ["Sb", "2a", 0.1975, 0.9277, 0.8389], ["B", "2a", 0.3386, 0.4254, 0.8007], ["S", "2a", 0.0586, 0.4209, 0.8367], ["S", "2a", 0.0884, 0.411, 0.4205], ["S", "2a", 0.4872, 0.1786, 0.7814], ["S", "2a", 0.4945, 0.6712, 0.7931]], "relaxed_in": "r²SCAN+rVV10", "starting_structure": "a guess, made by putting other elements into another crystal's structure, and relaxing or resizing it with learned potentials"}, "ground_state": {"method": "r²SCAN+rVV10", "program": "dft", "energy_above_hull_meV_per_atom": 0, "magnetic_order": "none"}, "notes_on_the_results": {"notes": ["The electrons' response keeps r²SCAN's own gap, which is about 1.9 eV on its k-mesh, though a mesh can miss the band edges. The cell is clamped, as above its acoustic resonances, so the part that a piezoelectric strain adds is left out.", "An assumed error of 0.06 eV/Å² in the force constants could change the largest r by about 1.33 pm/V.", "The product n³r is largest for about the same light and field as r.", "An assumed error of 0.06 eV/Å² in the force constants could change the r in the largest n³r over the permittivity by about 0.43 pm/V."]}, "run_times": {"this_property": ["r²SCAN DFPT Raman tensors and χ⁽²⁾ with their ground state (14 atoms, 48 k-points, 120-point k-mesh for the density and further k-points of its own for the field's response): 5.2 min on 16 vCPUs (Intel Xeon).", "r²SCAN+rVV10 finite-difference Γ-point phonons with their ground state (14 atoms, 60 k-points): 4.3 min on 16 vCPUs (AMD EPYC).", "r²SCAN DFPT permittivity and Born charges with their ground state (14 atoms, 60 k-points, further k-points of its own for the field's response): 22 s on 16 vCPUs (AMD EPYC).", "Together these used 2.6 vCPU-hours."]}}